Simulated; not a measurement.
{"formula": "SrAgGe", "space_group": "P-6m2", "property": "electric field gradients and quadrupole couplings", "method": {"name": "r²SCAN", "program": "dft", "known_error": "In our tests on 74 crystals, 83 quadrupole couplings of various elements lay typically 10% from the measured ones, and within 25% four times in five, though small ones can be far off."}, "notes": ["The gradients are for atoms at rest. Vzz is the tensor's principal value of largest size. A coupling is the size of eQVzz/h, for the isotope's tabulated quadrupole moment Q (Stone, IAEA, INDC(NDS)-0833, 2021)."], "caution": "Some of these results are doubtful; see the notes after them.", "structure": {"cell": {"a": 4.639, "c": 4}, "sites": [["Sr", "1a", 0, 0, 0], ["Ag", "1d", "1/3", "2/3", 0.5], ["Ge", "1f", "2/3", "1/3", 0.5]], "relaxed_in": "r²SCAN", "starting_structure": "a calculated one from the Alexandria database"}, "values": {"sites": {"Sr": {"Vzz_1e21_V_per_m2": -0.12, "asymmetry": 0.0, "isotope": "87Sr", "quadrupole_coupling_size_MHz": 0.897, "highest_NQR_line_MHz": 0.15}, "Ag": {"Vzz_1e21_V_per_m2": 19.5, "asymmetry": 0.0}, "Ge": {"Vzz_1e21_V_per_m2": 10.7, "asymmetry": 0.0, "Vzz_axis": "along c", "isotope": "73Ge", "quadrupole_coupling_size_MHz": 50.7, "highest_NQR_line_MHz": 8.46}}}, "ground_state": {"method": "r²SCAN", "program": "dft", "energy_above_hull_meV_per_atom": 31, "magnetic_order": "none"}, "notes_on_the_results": {"notes": ["By Löwdin's projections, Ge's p orbital along the axis of Vzz holds 0.94 electrons, and the two across it 1.14 each on average. These counts move charge from anions to cations, so they compare only between sites with like neighbours, and to about 0.03 electron. In our tests such counts followed large changes of a gradient, but not always those of about 10%.", "At Sr and Ag, a coarser mesh of k-points may change the gradient by up to a quarter, or by 0.04 × 10²¹ V/m² where it is small.", "The remaining notes are on the crystal's structure and ground state.", "Another structure of this formula, one built by analogy with a form of EuAuGe, in space group Imm2, lies 27 meV per atom below the crystal."]}, "run_times": {"this_property": ["r²SCAN single point with electric field gradients (3 atoms, 16,128 k-points): 15 s on 16 vCPUs (AMD EPYC).", "r²SCAN single point with electric field gradients (3 atoms, 6,300 k-points): 27 s on 4 vCPUs (AMD EPYC).", "r²SCAN single point (3 atoms, 3,332 k-points): 21 s on 4 vCPUs (AMD EPYC).", "Together these used 7.2 vCPU-minutes."]}}